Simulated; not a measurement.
{"material": "amorphous Y₂O₃ on Si", "family": "amorphous insulators on silicon, germanium and other cubic channels", "design": {"channel": "Si", "host": "Y", "guest": null, "share": 0.3, "nitrogen": 0}, "what": "one periodic stack of amorphous Y₂O₃ and Si(001), with two interfaces", "formula": "Y44O82Si88", "method": "A stack is periodic, with two abrupt interfaces on Si(001), and has no native oxide, interlayer, hydrogen or fixed charge. The insulator has just enough extra anions to take the electrons of the faces' cut bonds. The insulator was melted and quenched between the faces by the learned potential PET-MAD, with every mass set to 25 u, under restraints that keep the channel whole, its back bonds free of anions, the anions apart and the film unpolarised. Then r²SCAN relaxed it for up to about eight steps at one k-point, with the channel's inner planes held, and lined up the two sides by the potentials at their atoms. The insulator's edges are medians over 6 cells of the glass alone, which PET-MAD quenched and r²SCAN relaxed. They are from PBE0 with 1/ε∞ of exact exchange, in one snapshot of PET-MAD's zero-point and 300 K vibrations. The channel's edges are HSE06's at r²SCAN's lattice, with the valence edge raised as spin–orbit coupling raises r²SCAN's. The code is our DFT code, but for the channel's lattice and spin–orbit shift and the glass's ε∞, which are VASP's.", "check_against_measurements": {"summary": "This method failed its check, against internal photoemission from one group on 12 channels and photoemission from seven groups on silicon. Between channels, a change in the insulator's conduction edge over the channel's valence edge was 0.68 eV off (root mean square), where 0.5 was allowed and predicting no change gives 0.70. A change of insulator was 0.69 eV off for electrons, against 0.64, and 0.87 for holes, against 0.92. Without silica, both were about twice as far off as predicting no change. Against internal photoemission, the conduction edges of insulators other than silica lay 0.5 eV too low on silicon, on average, and 0.5 eV too high on germanium. Barriers for holes were 0.7 eV too high on average, and Al₂O₃'s and HfO₂'s on silicon 0.9 to 2.3 eV too high. Nine of the alloy channels weren't compared, SiGe among them. The channel's gap, which the barrier for electrons subtracts, is unchecked, as are the density, the permittivity and the bonds.", "properties": {}}, "caveats": ["The potential feels no long-range field, and it sets where the ions near the interface end up, and so the interface's dipole. Melting eight pairs again in r²SCAN moved their mean barriers by up to 0.7 eV, and the standard errors leave that out.", "A stack has a gap if r²SCAN gives it over 0.3 eV at its one k-point. The others are averaged in, and the mean is unsound if they are the majority.", "By our own rule, a cell is partly crystallised if its cations' strongest Bragg peak is over half a perfect crystal's. Glassy ones have 0.15 to 0.4 of it, and some lie between.", "The hybrid's gaps of these glasses can miss those of real films by about 2 eV either way. Silica's is 9.9 eV against a measured 8.9 (Afanas'ev and Stesmans, 2000)."], "against_photoemission": "In this design's mean, the insulator's conduction edge over the channel's valence edge is 0.16 eV below the median of 2 series of measurements (whose values span 0.4 eV), and the barrier for holes is 0.18 eV below the median of 2 series of measurements (whose values span 0.8 eV).", "this_stack": {"electron_barrier_ev": 1.692, "hole_barrier_ev": 2.655, "r2scan_gap_at_one_k_point_ev": 1.19}, "mean_of_all_stacks": {"electron_barrier_ev": 1.638, "hole_barrier_ev": 2.708, "percent_with_a_gap": 100.0}, "partly_crystallised": false, "strongest_bragg_peak_of_the_cations": 0.349, "mean_atom_of_the_channel_faces": {"bonds_to_insulator_anions": 2.0, "bonds_to_insulator_cations": 0.0, "bonds_along_the_face": 0.0, "share_with_under_four_bonds": 0.0}, "largest_force_left_ev_angstrom": 0.065, "quench_ps": 13.8, "structure_from_learned_potential": {"lattice_angstrom": [[10.88, 0.0, 0.0], [0.0, 10.88, 0.0], [0.0, 0.0, 31.587]], "sites_fractional": [["Si", 0.9692, 0.9849, 0.4292], ["Si", 0.2746, 0.2726, 0.4313], ["Si", 0.0199, 0.5104, 0.4226], ["Si", 0.2134, 0.7207, 0.4353], ["Si", 0.5029, 0.0114, 0.4275], ["Si", 0.7277, 0.2037, 0.4303], ["Si", 0.4862, 0.4767, 0.4364], ["Si", 0.7639, 0.7779, 0.4314], ["Si", 0.1343, 0.3716, 0.3844], ["Si", 0.3734, 0.1302, 0.3858], ["Si", 0.119, 0.8708, 0.3899], ["Si", 0.3746, 0.6232, 0.3936], ["Si", 0.6262, 0.3688, 0.3921], ["Si", 0.8703, 0.1195, 0.3832], ["Si", 0.6186, 0.8718, 0.3868], ["Si", 0.8738, 0.6322, 0.3878], ["Si", 0.0002, 0.2492, 0.3439], ["Si", 0.2467, 0.998, 0.3458], ["Si", 0.9992, 0.7512, 0.3438], ["Si", 0.2558, 0.504, 0.3445], ["Si", 0.503, 0.2524, 0.3444], ["Si", 0.7442, 0.9943, 0.3426], ["Si", 0.4944, 0.7446, 0.346], ["Si", 0.7488, 0.4982, 0.3469], ["Si", 0.125, 0.125, 0.3014], ["Si", 0.375, 0.375, 0.3014], ["Si", 0.125, 0.625, 0.3014], ["Si", 0.375, 0.875, 0.3014], ["Si", 0.625, 0.125, 0.3014], ["Si", 0.875, 0.375, 0.3014], ["Si", 0.625, 0.625, 0.3014], ["Si", 0.875, 0.875, 0.3014], ["Si", 0.0, 0.0, 0.2583], ["Si", 0.25, 0.25, 0.2583], ["Si", 0.0, 0.5, 0.2583], ["Si", 0.25, 0.75, 0.2583], ["Si", 0.5, 0.0, 0.2583], ["Si", 0.75, 0.25, 0.2583], ["Si", 0.5, 0.5, 0.2583], ["Si", 0.75, 0.75, 0.2583], ["Si", 0.125, 0.375, 0.2153], ["Si", 0.375, 0.125, 0.2153], ["Si", 0.125, 0.875, 0.2153], ["Si", 0.375, 0.625, 0.2153], ["Si", 0.625, 0.375, 0.2153], ["Si", 0.875, 0.125, 0.2153], ["Si", 0.625, 0.875, 0.2153], ["Si", 0.875, 0.625, 0.2153], ["Si", 0.0, 0.25, 0.1722], ["Si", 0.25, 0.0, 0.1722], ["Si", 0.0, 0.75, 0.1722], ["Si", 0.25, 0.5, 0.1722], ["Si", 0.5, 0.25, 0.1722], ["Si", 0.75, 0.0, 0.1722], ["Si", 0.5, 0.75, 0.1722], ["Si", 0.75, 0.5, 0.1722], ["Si", 0.125, 0.125, 0.1292], ["Si", 0.375, 0.375, 0.1292], ["Si", 0.125, 0.625, 0.1292], ["Si", 0.375, 0.875, 0.1292], ["Si", 0.625, 0.125, 0.1292], ["Si", 0.875, 0.375, 0.1292], ["Si", 0.625, 0.625, 0.1292], ["Si", 0.875, 0.875, 0.1292], ["Si", 0.0008, 1.0, 0.0832], ["Si", 0.2472, 0.2521, 0.0845], ["Si", 0.0027, 0.5031, 0.0841], ["Si", 0.2456, 0.7522, 0.0848], ["Si", 0.5015, 0.0032, 0.0854], ["Si", 0.7518, 0.2432, 0.087], ["Si", 0.5014, 0.5031, 0.0886], ["Si", 0.7468, 0.7531, 0.0849], ["Si", 0.1322, 0.3834, 0.0382], ["Si", 0.3709, 0.1226, 0.0423], ["Si", 0.1243, 0.8741, 0.0374], ["Si", 0.385, 0.6325, 0.0454], ["Si", 0.6251, 0.3737, 0.0486], ["Si", 0.8681, 0.1214, 0.0395], ["Si", 0.6307, 0.887, 0.0404], ["Si", 0.8732, 0.6292, 0.042], ["Si", 0.974, 0.2723, 0.002], ["Si", 0.2718, 0.9817, 0.9944], ["Si", 0.9811, 0.7616, 0.9945], ["Si", 0.2986, 0.4915, 0.999], ["Si", 0.4901, 0.2663, 0.0058], ["Si", 0.7724, 0.9752, 0.9886], ["Si", 0.4844, 0.7803, 0.0018], ["Si", 0.7636, 0.475, 0.0051], ["O", 0.2281, 0.7832, 0.482], ["O", 0.7586, 0.4632, 0.7074], ["O", 0.4999, 0.956, 0.877], ["O", 0.9208, 0.6936, 0.6961], ["O", 0.0451, 0.2037, 0.6079], ["Y", 0.5859, 0.0441, 0.7134], ["Y", 0.2423, 0.0035, 0.7533], ["Y", 0.4609, 0.5342, 0.827], ["O", 0.156, 0.2691, 0.7955], ["O", 0.6183, 0.1012, 0.4448], ["O", 0.3874, 0.3689, 0.985], ["O", 0.2462, 0.5394, 0.8384], ["Y", 0.906, 0.1416, 0.8979], ["Y", 0.7295, 0.3573, 0.8348], ["O", 0.0922, 0.1931, 0.8794], ["O", 0.7961, 0.2039, 0.4759], ["O", 0.0677, 0.7898, 0.5791], ["Y", 0.9203, 0.5284, 0.7445], ["O", 0.5768, 0.2525, 0.6951], ["O", 0.0431, 0.0302, 0.7366], ["O", 0.9858, 0.2865, 0.7094], ["O", 0.5929, 0.1956, 0.8442], ["Y", 0.7993, 0.5329, 0.4959], ["O", 0.8797, 0.869, 0.9812], ["O", 0.1162, 0.435, 0.9148], ["O", 0.3664, 0.6484, 0.5585], ["O", 0.7628, 0.8129, 0.6348], ["O", 0.2611, 0.101, 0.6317], ["O", 0.7103, 0.8495, 0.8331], ["O", 0.6463, 0.509, 0.7908], ["Y", 0.0353, 0.9901, 0.5862], ["Y", 0.1288, 0.6723, 0.8022], ["Y", 0.6838, 0.0444, 0.8064], ["O", 0.2759, 0.0242, 0.8209], ["Y", 0.2354, 0.3749, 0.7434], ["O", 0.2613, 0.1878, 0.7121], ["O", 0.3709, 0.3362, 0.6014], ["Y", 0.68, 0.7196, 0.7744], ["Y", 0.6255, 0.8141, 0.9013], ["O", 0.3698, 0.4366, 0.6903], ["Y", 0.8401, 0.7463, 0.5675], ["O", 0.9789, 0.9559, 0.88], ["Y", 0.9697, 0.4168, 0.5914], ["O", 0.2489, 0.8034, 0.7701], ["Y", 0.8757, 0.8968, 0.6966], ["O", 0.9015, 0.6028, 0.6144], ["Y", 0.685, 0.992, 0.6109], ["O", 0.759, 0.1563, 0.7514], ["O", 0.4926, 0.063, 0.7758], ["Y", 0.9559, 0.1919, 0.7739], ["Y", 0.3675, 0.5387, 0.6209], ["O", 0.6246, 0.8719, 0.55], ["Y", 0.2013, 0.2626, 0.9325], ["O", 0.5731, 0.5096, 0.6245], ["Y", 0.3925, 0.1995, 0.8178], ["Y", 0.1545, 0.6455, 0.5409], ["O", 0.6948, 0.5963, 0.5516], ["Y", 0.8963, 0.781, 0.8549], ["O", 0.4137, 0.3779, 0.7798], ["O", 0.5655, 0.4361, 0.8752], ["O", 0.724, 0.0097, 0.9403], ["O", 0.214, 0.2074, 0.4723], ["Y", 0.0911, 0.1377, 0.6749], ["O", 0.1214, 0.6026, 0.446], ["O", 0.0264, 0.0511, 0.4707], ["O", 0.0473, 0.9315, 0.6532], ["Y", 0.1714, 0.9991, 0.8806], ["Y", 0.558, 0.4426, 0.7271], ["O", 0.1233, 0.5427, 0.7497], ["Y", 0.2299, 0.9971, 0.4836], ["O", 0.553, 0.5263, 0.4783], ["O", 0.7081, 0.5126, 0.9595], ["O", 0.7077, 0.8976, 0.7406], ["O", 0.575, 0.6494, 0.711], ["O", 0.8812, 0.3877, 0.9878], ["Y", 0.7045, 0.0387, 0.5156], ["O", 0.7995, 0.357, 0.6252], ["O", 0.8402, 0.1504, 0.8332], ["Y", 0.0664, 0.3864, 0.8466], ["O", 0.3773, 0.3741, 0.4466], ["Y", 0.8976, 0.5314, 0.9214], ["O", 0.7109, 0.7232, 0.4748], ["O", 0.3771, 0.8756, 0.984], ["O", 0.232, 0.0431, 0.9495], ["O", 0.3849, 0.9232, 0.707], ["O", 0.197, 0.0409, 0.5465], ["Y", 0.4012, 0.2382, 0.6606], ["Y", 0.5239, 0.538, 0.9305], ["Y", 0.9881, 0.2659, 0.4943], ["O", 0.8386, 0.3754, 0.5379], ["O", 0.4301, 0.9662, 0.469], ["O", 0.3532, 0.2089, 0.8882], ["O", 0.2101, 0.7992, 0.8637], ["Y", 0.3851, 0.7273, 0.7223], ["O", 0.033, 0.6851, 0.9539], ["Y", 0.7307, 0.6084, 0.6558], ["O", 0.7812, 0.0624, 0.6671], ["Y", 0.2231, 0.2306, 0.5724], ["O", 0.8691, 0.362, 0.8852], ["O", 0.3165, 0.5617, 0.9534], ["Y", 0.5294, 0.1342, 0.9061], ["Y", 0.1891, 0.6267, 0.9032], ["O", 0.5131, 0.0304, 0.6447], ["O", 0.9048, 0.6932, 0.7891], ["O", 0.4762, 0.6823, 0.8791], ["Y", 0.541, 0.6972, 0.5261], ["O", 0.0148, 0.2031, 0.9591], ["O", 0.9438, 0.4262, 0.4562], ["Y", 0.0686, 0.6984, 0.6435], ["O", 0.8582, 0.8916, 0.4455], ["O", 0.5545, 0.7249, 0.961], ["Y", 0.7878, 0.2647, 0.6868], ["O", 0.6523, 0.1568, 0.5647], ["Y", 0.3888, 0.8425, 0.8328], ["Y", 0.3457, 0.9246, 0.64], ["O", 0.2929, 0.7225, 0.6576], ["O", 0.014, 0.6097, 0.8643], ["O", 0.8548, 0.9692, 0.5585], ["O", 0.9512, 0.6284, 0.5233], ["O", 0.4781, 0.7132, 0.7889], ["O", 0.7829, 0.687, 0.8992], ["O", 0.9125, 0.3874, 0.797], ["Y", 0.6636, 0.369, 0.5794], ["O", 0.5654, 0.2174, 0.9662], ["O", 0.1012, 0.3574, 0.5393], ["O", 0.15, 0.5449, 0.6041]]}, "structure_after_r2scan": {"lattice_angstrom": [[10.88, 0.0, 0.0], [0.0, 10.88, 0.0], [0.0, 0.0, 31.587]], "sites_fractional": [["Si", 0.9686, 0.9841, 0.4294], ["Si", 0.2737, 0.2749, 0.4311], ["Si", 0.0196, 0.5127, 0.4231], ["Si", 0.2135, 0.7224, 0.4355], ["Si", 0.5025, 0.0143, 0.4278], ["Si", 0.7281, 0.2044, 0.4308], ["Si", 0.4845, 0.4773, 0.4368], ["Si", 0.764, 0.7781, 0.4318], ["Si", 0.1331, 0.3741, 0.3845], ["Si", 0.3735, 0.1324, 0.3858], ["Si", 0.1187, 0.8708, 0.39], ["Si", 0.3743, 0.6243, 0.3941], ["Si", 0.6258, 0.3698, 0.393], ["Si", 0.8703, 0.1202, 0.3836], ["Si", 0.6182, 0.8727, 0.3875], ["Si", 0.8731, 0.633, 0.3881], ["Si", 0.0004, 0.2496, 0.344], ["Si", 0.2472, 0.9986, 0.3459], ["Si", 0.9989, 0.7508, 0.3437], ["Si", 0.2564, 0.5049, 0.3445], ["Si", 0.5039, 0.2534, 0.3443], ["Si", 0.7443, 0.9944, 0.3428], ["Si", 0.4949, 0.7451, 0.346], ["Si", 0.7484, 0.498, 0.347], ["Si", 0.125, 0.125, 0.3014], ["Si", 0.375, 0.375, 0.3014], ["Si", 0.125, 0.625, 0.3014], ["Si", 0.375, 0.875, 0.3014], ["Si", 0.625, 0.125, 0.3014], ["Si", 0.875, 0.375, 0.3014], ["Si", 0.625, 0.625, 0.3014], ["Si", 0.875, 0.875, 0.3014], ["Si", 0.0, 0.0, 0.2583], ["Si", 0.25, 0.25, 0.2583], ["Si", 0.0, 0.5, 0.2583], ["Si", 0.25, 0.75, 0.2583], ["Si", 0.5, 0.0, 0.2583], ["Si", 0.75, 0.25, 0.2583], ["Si", 0.5, 0.5, 0.2583], ["Si", 0.75, 0.75, 0.2583], ["Si", 0.125, 0.375, 0.2153], ["Si", 0.375, 0.125, 0.2153], ["Si", 0.125, 0.875, 0.2153], ["Si", 0.375, 0.625, 0.2153], ["Si", 0.625, 0.375, 0.2153], ["Si", 0.875, 0.125, 0.2153], ["Si", 0.625, 0.875, 0.2153], ["Si", 0.875, 0.625, 0.2153], ["Si", 0.0, 0.25, 0.1722], ["Si", 0.25, 0.0, 0.1722], ["Si", 0.0, 0.75, 0.1722], ["Si", 0.25, 0.5, 0.1722], ["Si", 0.5, 0.25, 0.1722], ["Si", 0.75, 0.0, 0.1722], ["Si", 0.5, 0.75, 0.1722], ["Si", 0.75, 0.5, 0.1722], ["Si", 0.125, 0.125, 0.1292], ["Si", 0.375, 0.375, 0.1292], ["Si", 0.125, 0.625, 0.1292], ["Si", 0.375, 0.875, 0.1292], ["Si", 0.625, 0.125, 0.1292], ["Si", 0.875, 0.375, 0.1292], ["Si", 0.625, 0.625, 0.1292], ["Si", 0.875, 0.875, 0.1292], ["Si", 0.0007, 0.9989, 0.0834], ["Si", 0.2478, 0.2514, 0.0848], ["Si", 0.0026, 0.502, 0.0844], ["Si", 0.246, 0.7518, 0.0852], ["Si", 0.5018, 0.0023, 0.0858], ["Si", 0.7517, 0.2426, 0.0871], ["Si", 0.5016, 0.5026, 0.0887], ["Si", 0.7478, 0.7521, 0.0854], ["Si", 0.1318, 0.3817, 0.0385], ["Si", 0.371, 0.1213, 0.0428], ["Si", 0.1239, 0.8723, 0.0378], ["Si", 0.3842, 0.6311, 0.0457], ["Si", 0.6239, 0.3721, 0.0489], ["Si", 0.8675, 0.1195, 0.0399], ["Si", 0.6307, 0.8847, 0.0412], ["Si", 0.8724, 0.6269, 0.0425], ["Si", 0.9741, 0.2704, 0.0027], ["Si", 0.2719, 0.9803, 0.9956], ["Si", 0.9802, 0.7587, 0.9953], ["Si", 0.2979, 0.4888, 0.9996], ["Si", 0.4895, 0.2642, 0.006], ["Si", 0.7719, 0.9724, 0.99], ["Si", 0.4844, 0.7785, 0.0026], ["Si", 0.763, 0.4733, 0.0057], ["O", 0.2292, 0.7839, 0.4825], ["O", 0.757, 0.459, 0.7083], ["O", 0.4979, 0.9533, 0.8782], ["O", 0.9175, 0.6879, 0.6964], ["O", 0.0433, 0.2009, 0.6101], ["Y", 0.5848, 0.0423, 0.7133], ["Y", 0.2484, 0.0018, 0.7544], ["Y", 0.4621, 0.5318, 0.8276], ["O", 0.1616, 0.2671, 0.797], ["O", 0.6184, 0.1028, 0.4456], ["O", 0.3857, 0.3661, 0.9862], ["O", 0.2465, 0.5386, 0.8391], ["Y", 0.9049, 0.1397, 0.8984], ["Y", 0.7289, 0.3526, 0.8349], ["O", 0.0904, 0.1904, 0.88], ["O", 0.7974, 0.2041, 0.4765], ["O", 0.0683, 0.7899, 0.5807], ["Y", 0.9181, 0.5251, 0.7456], ["O", 0.5753, 0.2507, 0.6957], ["O", 0.0488, 0.0305, 0.7391], ["O", 0.9832, 0.2812, 0.7107], ["O", 0.5892, 0.1933, 0.8441], ["Y", 0.8, 0.5334, 0.4968], ["O", 0.879, 0.8665, 0.9823], ["O", 0.1137, 0.4326, 0.9151], ["O", 0.3672, 0.6498, 0.56], ["O", 0.7591, 0.8095, 0.6354], ["O", 0.2587, 0.0943, 0.6331], ["O", 0.7085, 0.8472, 0.8337], ["O", 0.6463, 0.5064, 0.7913], ["Y", 0.0333, 0.9902, 0.5872], ["Y", 0.1284, 0.6707, 0.8029], ["Y", 0.6807, 0.0421, 0.8063], ["O", 0.2753, 0.0208, 0.8225], ["Y", 0.2353, 0.3733, 0.7438], ["O", 0.2614, 0.1869, 0.7129], ["O", 0.3647, 0.3339, 0.6032], ["Y", 0.678, 0.7166, 0.7746], ["Y", 0.626, 0.8133, 0.9021], ["O", 0.3686, 0.4356, 0.6912], ["Y", 0.8409, 0.7451, 0.5685], ["O", 0.9772, 0.9535, 0.8802], ["Y", 0.9683, 0.4154, 0.591], ["O", 0.2507, 0.8012, 0.7713], ["Y", 0.867, 0.8889, 0.6951], ["O", 0.9022, 0.6013, 0.6148], ["Y", 0.6822, 0.9897, 0.6105], ["O", 0.7572, 0.1549, 0.7523], ["O", 0.4863, 0.0609, 0.7757], ["Y", 0.955, 0.1879, 0.7746], ["Y", 0.3657, 0.5359, 0.6212], ["O", 0.6209, 0.8746, 0.5499], ["Y", 0.1995, 0.2602, 0.9333], ["O", 0.5706, 0.5034, 0.625], ["Y", 0.3876, 0.1993, 0.8185], ["Y", 0.1549, 0.6482, 0.5416], ["O", 0.6953, 0.5999, 0.5529], ["Y", 0.8943, 0.7786, 0.8553], ["O", 0.413, 0.3777, 0.7803], ["O", 0.5663, 0.4333, 0.8758], ["O", 0.7223, 0.005, 0.9418], ["O", 0.2104, 0.2081, 0.4715], ["Y", 0.0898, 0.1325, 0.6767], ["O", 0.121, 0.6046, 0.4466], ["O", 0.0258, 0.049, 0.4713], ["O", 0.0381, 0.93, 0.6543], ["Y", 0.1699, 0.9957, 0.8814], ["Y", 0.5564, 0.4406, 0.7273], ["O", 0.1211, 0.5395, 0.7513], ["Y", 0.2296, 0.9976, 0.4839], ["O", 0.5499, 0.5271, 0.4793], ["O", 0.7077, 0.5102, 0.96], ["O", 0.7045, 0.8962, 0.7417], ["O", 0.5748, 0.647, 0.7118], ["O", 0.8805, 0.3854, 0.9889], ["Y", 0.7057, 0.0374, 0.5158], ["O", 0.7979, 0.3591, 0.6263], ["O", 0.837, 0.1474, 0.834], ["Y", 0.0669, 0.384, 0.847], ["O", 0.3755, 0.3754, 0.4481], ["Y", 0.8973, 0.528, 0.9216], ["O", 0.7125, 0.7227, 0.4755], ["O", 0.3778, 0.8749, 0.985], ["O", 0.2308, 0.0414, 0.9506], ["O", 0.3854, 0.9184, 0.7069], ["O", 0.1931, 0.0413, 0.5467], ["Y", 0.3998, 0.2347, 0.6613], ["Y", 0.5244, 0.5367, 0.9308], ["Y", 0.9923, 0.2633, 0.4925], ["O", 0.8351, 0.3764, 0.5389], ["O", 0.4296, 0.9703, 0.4696], ["O", 0.3507, 0.2079, 0.8889], ["O", 0.2094, 0.797, 0.8646], ["Y", 0.384, 0.7236, 0.7228], ["O", 0.0308, 0.6827, 0.9544], ["Y", 0.7308, 0.5995, 0.6552], ["O", 0.7739, 0.059, 0.6681], ["Y", 0.2197, 0.2273, 0.5741], ["O", 0.8677, 0.3582, 0.8857], ["O", 0.3148, 0.5581, 0.9538], ["Y", 0.527, 0.1328, 0.9062], ["Y", 0.1876, 0.6241, 0.9037], ["O", 0.5108, 0.0295, 0.645], ["O", 0.9028, 0.6897, 0.7897], ["O", 0.4771, 0.6798, 0.8797], ["Y", 0.5407, 0.6977, 0.5266], ["O", 0.0134, 0.2021, 0.9595], ["O", 0.9457, 0.4292, 0.4575], ["Y", 0.0683, 0.6959, 0.6441], ["O", 0.8574, 0.8922, 0.4465], ["O", 0.5541, 0.7234, 0.9616], ["Y", 0.7864, 0.262, 0.6873], ["O", 0.6522, 0.1555, 0.5653], ["Y", 0.3885, 0.8393, 0.8339], ["Y", 0.3465, 0.9197, 0.64], ["O", 0.2907, 0.7198, 0.6583], ["O", 0.0131, 0.6073, 0.8646], ["O", 0.8526, 0.9667, 0.5601], ["O", 0.9527, 0.6268, 0.525], ["O", 0.4773, 0.7099, 0.7896], ["O", 0.7818, 0.6837, 0.8994], ["O", 0.9133, 0.3835, 0.7979], ["Y", 0.6641, 0.3656, 0.5794], ["O", 0.5636, 0.2161, 0.9659], ["O", 0.0979, 0.3502, 0.5401], ["O", 0.1493, 0.5442, 0.6041]]}, "definitions": "The barrier for holes is the channel's valence edge less the insulator's, and that for electrons is the insulator's conduction edge less the channel's. By our own rule, the glass's valence edge passes over one filled level for every 20 anions, which in oxides usually puts it 0.2 to 0.7 eV under the highest, and with nitrogen can put it further. Its conduction edge passes over up to as many empty levels that are spread over fewer than ten atoms.", "run_times": ["r²SCAN and HSE06 on the channel's crystal in our DFT code (8 atoms): 26 s on 16 vCPUs (Intel Xeon).", "melt, quench and vibrations of the glass with PET-MAD, 6 runs (100 atoms): 794 to 1,457 s each on 4 vCPUs (AMD EPYC, Intel Xeon).", "r²SCAN relaxation of the glass in our DFT code, 6 runs (100 atoms): 71 to 793 s each on 16 vCPUs (AMD EPYC, Intel Xeon).", "levels of the glass in our DFT code, once with HSE06 and twice with dielectric-dependent PBE0, 6 runs (100 atoms): 268 to 374 s each on 16 vCPUs (AMD EPYC, Intel Xeon).", "melt and quench of the insulator on the channel with PET-MAD, 10 runs (214 atoms): 526 to 1,783 s each on 16 vCPUs (AMD EPYC, Intel Xeon).", "r²SCAN relaxation of the stack in our DFT code, 10 runs (214 atoms): 92 to 303 s each on 16 vCPUs (AMD EPYC, Intel Xeon)."]}